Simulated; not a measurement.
{"formula": "Rb4SrNp3O12", "space_group": "Im-3m", "property": "magnetic ground state among collinear orders", "method": {"name": "r²SCAN+U (U = 1 eV on Np)", "program": "dft", "known_error": "Our tests don't give its error for the magnetic order of a compound of Np or Pu, and it can choose the wrong order, or give one to a crystal that really has none."}, "notes": ["The moments are spins alone, and a site's is that within a sphere whose radius is about 0.4 of its atom's shortest bond.", "A label such as O2 counts that element's sites, in the structure's order.", "The values with spin–orbit coupling rest on a further run, with no atom moved and the spins started along c. All the others leave it out. A small change in an actinide's spin doesn't show that the coupling matters little.", "The moments on neptunium are the spins alone, without the orbital moment, which opposes the spin and is usually as large or larger. The real moments on neptunium, and their order, may be quite different, or they may vanish.", "With spin–orbit coupling a gap in r²SCAN+U is usually too narrow, so it needn't be nearer the real one than the gap without."], "caution": "Some of these results are doubtful; see the notes after them.", "structure": {"cell": {"a": 8.713}, "sites": [["Rb", "8c", 0.25, 0.25, 0.25], ["Sr", "2a", 0, 0, 0], ["Np", "6b", 0, 0.5, 0.5], ["O", "12d", 0.25, 0, 0.5], ["O", "12e", 0.2812, 0, 0]], "relaxed_in": "r²SCAN+U (U = 1 eV on Np)", "starting_structure": "a calculated one from the Alexandria database"}, "values": {"magnetic_order": "antiferromagnetic", "kind_of_order_is_decided_in_this_method": true, "net_moment_μB_per_formula_unit": 0.0, "site_moments_μB": {"Np": [0.97, -0.97], "O2": [0.05, -0.05]}, "with_spin_orbit": {"sizes_of_spin_moments_μB": {"Np": 0.9}}, "without_it_on_the_same_k_points": {"sizes_of_spin_moments_μB": {"Np": 0.97}}, "list_of_orders": [{"order": "the ground state's order (spins opposed in all of the Np–Np pairs at 4.36 Å)", "energy_meV_per_magnetic_atom": -15.2}, {"order": "spins opposed in 2/3 of the Np–Np pairs at 4.36 Å", "energy_meV_per_magnetic_atom": -10.1}, {"order": "spins opposed in 1/3 of the Np–Np pairs at 4.36 Å", "energy_meV_per_magnetic_atom": -5.1}, {"order": "parallel spins", "energy_meV_per_magnetic_atom": 0}]}, "ground_state": {"method": "r²SCAN+U", "program": "dft", "energy_above_hull_meV_per_atom": 0}, "notes_on_the_results": {"notes": ["By their coarse meshes of k-points, the list's energies can be several meV off.", "Spins are opposed in all of the Np–Np pairs at 4.36 Å and in none at 6.16 Å. The spins form alternating (111) layers, 2.5 Å apart. The pairs that O bridges at over 140° are Np–O–Np at 4.36 Å (180°), all opposed.", "This is the lowest state found from five collinear starts. The list's distances and energies, per Np, are from rougher runs with fewer k-points, on the structure relaxed from parallel spins. With the full k-points, and relaxed only where that promised a gain, this state lies 15.2 meV per Np below parallel spins. Relaxing this order promised next to no gain, so its structure is the one to which the parallel start relaxed. The list leaves out the state without moments, which lies at +904.", "The electrons with a U may settle in several states, and this is the lowest that a search found in this cell.", "The ground state's band edges weren't searched for again with spin–orbit coupling, so its gap with that may be too wide."]}}